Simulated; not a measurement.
{"formula": "K2NaFeH6", "space_group": "C2/c", "property": "effective masses", "method": {"name": "r²SCAN without spin–orbit coupling or phonons, as the bare bands' conductivity masses, averaged over each edge's carriers at 300 K", "program": "The DFT code and BoltzTraP2 26.3.1"}, "notes": ["A carrier's mass is the harmonic mean over directions.", "The distance to the next band is the least at one k-point, among the states within 0.1 eV of the edge.", "The moments are held in their order, which a real crystal may have lost at 300 K. Another order, even of nearly the same energy, can halve or double a heavy mass.", "Values are capped at 50 mₑ. A heavier mass is only rough, and the interpolation's noise can make it far too light.", "The calculated cell is nearly 2 copies of a smaller one. That folds the bands, so the next band can be the same one, brought from another wavevector.", "The remaining notes are on the crystal's structure and ground state.", "r²SCAN can choose the wrong magnetic order, or give one to a crystal that really has none."], "caution": "Some of these results are doubtful; see the notes after them.", "values": {"electron_mass_mₑ": 7.3, "electron_masses_by_direction_mₑ": {"at 6° from a": 10, "across that direction": 6.5}, "electron_density_of_states_mass_mₑ": 3.5, "effective_density_of_conduction_states_at_300_K_per_cm3": 1.6e+20, "distance_to_the_next_conduction_band_of_its_spin_eV": 0.0, "hole_mass_mₑ": "over 50", "hole_masses_by_direction_mₑ": {"along b": "over 50", "at 2° from c": "over 50", "at 2° from the normal to the bc plane": "over 50"}, "hole_density_of_states_mass_mₑ": 32, "effective_density_of_valence_states_at_300_K_per_cm3": 4.5e+21, "distance_to_the_next_valence_band_of_its_spin_eV": 0.0}, "structure": {"cell": {"a": 7.915, "b": 7.913, "c": 7.914, "beta": 90.37}, "sites": [["K", "4e", 0, 0.0006, 0.25], ["K", "4e", 0, 0.5005, 0.25], ["Na", "4c", 0.25, 0.25, 0], ["Fe", "4d", 0.25, 0.25, 0.5], ["H", "8f", 0.0453, 0.2541, 0.504], ["H", "8f", 0.2457, 0.2447, 0.7046], ["H", "8f", 0.2459, 0.4547, 0.4955]], "relaxed_in": "r²SCAN", "starting_structure": "a calculated one from the Open Quantum Materials Database"}, "ground_state": {"method": "r²SCAN", "program": "dft", "energy_above_hull_meV_per_atom": 0, "magnetic_order": "antiferromagnetic"}, "notes_on_the_results": {"notes": ["Holes: 84 mₑ along b, 96 at 2° from c and 520 at 2° from the normal to the bc plane, with a harmonic mean of 120. Their density-of-states mass, with all bands and valleys, is 31.6 mₑ. At the edge's own wavevector, the next band of its spin lies 0.03 eV lower. Among the states within 0.1 eV of the edge, that vertical distance falls to zero.", "The gap of these bands, 1.37 eV, is well under HSE06's, 3.19, but HSE06 can overstate the gaps of such compounds, so either may be the nearer.", "The remaining notes are on the crystal's structure and ground state.", "The crystal's structure is within 0.1 Å of space group Fm-3m.", "Without a U, the gap in r²SCAN of a compound with moments on an open d shell can be several times too narrow."], "on_the_method": {"known_error": "We have no test on magnets or on bands as narrow as its electrons' and holes', whose masses depend strongly on the functional, and whose real carriers often hop as small polarons."}}, "run_times": {"this_property": ["r²SCAN single point with band energies, 6 runs (40 atoms, 96 k-points, spin-polarised): from 58 s (bands at 40 k-points) to 2.3 min (bands at 320 k-points) on 16 vCPUs (Intel Xeon), summing to 8.8 min.", "BoltzTraP2, band interpolation and Boltzmann transport (40 atoms, 18 bands, 585 irreducible k-points): 20 s on 4 vCPUs (AMD EPYC).", "Together these used 2.4 vCPU-hours."]}}